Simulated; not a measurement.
{"formula": "NiO", "space_group": "Fm-3m", "property": "magnetic ground state among collinear orders", "method": {"name": "r²SCAN+U (U = 2.4 eV on Ni)", "program": "dft", "known_error": "On oxides and halides with a U in our tests, it told rightly whether a magnet has a net moment or is an antiferromagnet in 158 of 184, missed measured ordered moments by 0.3 μB on average, and gave an order to 10 of 11 that really have none."}, "notes": ["The moments are spins alone, and a site's is that within a sphere whose radius is about 0.4 of its atom's shortest bond.", "In our tests on oxides of divalent Mn or Ni, the gap in r²SCAN with a U was mostly too narrow, by up to 1.8 eV."], "caution": "Some of these results are doubtful; see the notes after them.", "structure": {"cell": {"a": 4.183}, "sites": [["Ni", "4a", 0, 0, 0], ["O", "4b", 0.5, 0.5, 0.5]], "relaxed_in": "r²SCAN+U (U = 2.4 eV on Ni)", "starting_structure": "a measured one from the Crystallography Open Database"}, "values": {"magnetic_order": "antiferromagnetic", "kind_of_order_is_decided_in_this_method": true, "net_moment_μB_per_formula_unit": 0.0, "site_moments_μB": {"Ni": [1.66, -1.66]}, "list_of_orders": [{"order": "the ground state's order (spins opposed in half of the Ni–Ni pairs at 2.97 Å and all at 4.20 Å)", "energy_meV_per_magnetic_atom": -107}, {"order": "spins opposed in 1/4 of the Ni–Ni pairs at 2.97 Å and half at 4.20 Å", "energy_meV_per_magnetic_atom": -58}, {"order": "spins opposed in 1/3 of the Ni–Ni pairs at 2.97 Å and 1/3 at 4.20 Å", "energy_meV_per_magnetic_atom": -36}, {"order": "spins opposed in 2/3 of the Ni–Ni pairs at 2.97 Å and 1/3 at 4.20 Å", "energy_meV_per_magnetic_atom": -28}, {"order": "parallel spins", "energy_meV_per_magnetic_atom": 0}]}, "measured": ["The measured magnetic order is antiferromagnetic, in a type-II pattern (quoted by Daradkeh et al., ACS Omega, 2025).", "The measured ordered moment of its Ni atoms is 1.94 μB, at 2 K, by neutron diffraction, on a powder (Pomjakushin, Acta Crystallographica Section B: Structural Science, Crystal Engineering and Materials, 2024).", "A real order can be non-collinear, or repeat over a longer distance than any of the few arrangements that are calculated.", "An ordered moment that is measured by neutrons includes the orbital part, and in an antiferromagnet is lowered by zero-point fluctuations of the spins, while a calculated one is the spin within a sphere."], "ground_state": {"method": "r²SCAN+U", "program": "dft", "energy_above_hull_meV_per_atom": 0}, "notes_on_the_results": {"notes": ["By their coarse meshes of k-points, the list's energies can be several meV off.", "The lowest calculated mixture of competing phases rests on the fitted energy of Ni, with which that metal's compounds are usually off by 0.1 eV for each of its atoms, and seldom by over 0.3. Alloys and other metal-rich compounds of Ni are left out in r²SCAN+U, and one of them might lower the mixture.", "Spins are opposed in half of the Ni–Ni pairs at 2.96 Å and in all at 4.18 Å. The spins form alternating (111) layers, 2.4 Å apart. The pairs that O bridges at over 140° are Ni–O–Ni at 4.18 Å (180°), all opposed.", "This is the lowest state found from seven collinear starts. The list's distances and energies, per Ni, are from rougher runs with fewer k-points, on the structure relaxed from parallel spins. With the two compared states relaxed and with the full k-points, this state lies 110 meV per Ni below parallel spins. The list leaves out further states, from +17.5 up."]}}